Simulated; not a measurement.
{"property": "migration barrier of a dopant or an impurity", "host": "BeO", "host_structure": "wurtzite", "guest": "Co", "defect": "interstitial Co", "charge": 0, "unpaired_electrons": 1, "choice_of_charge": "A rough first look in r²SCAN tried the charges +3, +2, +1 and 0. This one was taken as the lowest of those over part of the gap. It needn't be the stable one at a given Fermi level.", "definition": "The highest point of the lowest path that was found on which the guest can travel without end in at least one direction, counted from the defect's lowest form (a form is a relaxed local minimum), at a fixed charge and spin. As for diffusion in equilibrium, the path needn't pass through that form, though a guest that starts there has to get out of it first. The guest may take a host atom's site while that atom stays beside it (within 3.3 Å for the lowest form, unless the path has a lower one, and about 4.6 Å on the way, or 0.3 Å more in the larger cell). It leaves out the energy to form the defect, and any trapping at others.", "method": "Plane-wave PAW DFT in our DFT code, on the host's r²SCAN lattice, with the supercell fixed and all atoms free. Forms were relaxed from many starts and joined by climbing-image elastic bands, in r²SCAN at 420 eV, in 144 sites with one mean-value k-point. The search then went on from its low forms and hops in 432 sites with the Γ point. In all it took 106 relaxations and 90 bands in r²SCAN. r²SCAN's barrier is from single points on the deciding structures, at 520 eV with one mean-value k-point. HSE06's adds to each of those the change from r²SCAN to HSE06 in the 144-site cell, where both relaxed the forms and the bands. HSE06 had no search of its own. The number of unpaired electrons was held, and a path on which it changes could be lower. There is no zero-point, thermal, spin–orbit or added dispersion term.", "known_errors": "Against measured barriers of interstitials, r²SCAN missed 13 in covalent semiconductors, mostly silicon, by 0.11 eV on average (at worst 0.75 too low); 5 of H, Li and He in TiO₂, SnO₂ and In₂O₃ by 0.42 eV on average (at worst 1.15 too low); and 10 loosely measured ones, most in nitrides, by 0.43 eV on average (at worst 1.15 too low). HSE06 did about as well. None was of a halogen or in HfO₂, ZrO₂ or Al₂O₃, and a measured barrier can include trapping or be along a harder direction. The search can miss a lower form or path. A second one, with other random starts and twice the effort, moved 3 of 97 barriers by over 0.1 eV. VASP, on the same structures, came within 0.02 eV of 18 r²SCAN barriers of closed-shell defects in hosts with a gap, on average, and 0.11 at worst.", "migration_barrier_eV": {"r2SCAN": 0.4, "HSE06": 0.41}, "r2SCAN_barrier_is_for_travel": "within the (0 0 1) plane", "directions": {"about": "These are r²SCAN's as relaxed, and those by extent count from form A. Directions and planes are in the conventional cell, and stand for their equivalents, which together may span more dimensions than one path does. All but the lowest had a lighter search, and so are upper bounds.", "r2SCAN_barriers_by_extent_of_travel_eV": {"within the (0 0 1) plane": 0.4, "in all three dimensions": 1.15}}, "path": {"about": "Structures and energies here are r²SCAN's as relaxed, before the final single points, and energies count from form A. A letter stands for all of a form's copies by symmetry, and a hop may be taken either way. Up to five of the lowest forms are listed, with those on the path. Other atoms than those named may lie well off their sites.", "forms": {"A": {"r2SCAN_energy_eV": 0.0, "is": "Co between the sites. Nearest to the guest are 2 O at 1.82 Å, 1 Be at 1.83 Å, 4 Be at 2.11 to 2.17 Å and 2 O at 2.12 to 2.19 Å."}, "B": {"r2SCAN_energy_eV": 0.16, "is": "Co between the sites. Nearest to the guest are 3 O at 1.75 to 1.95 Å and 4 Be at 1.91 to 2.17 Å."}, "C": {"r2SCAN_energy_eV": 0.22, "is": "Co 0.9 Å from a site of Be, with a displaced Be atom 1.8 Å from it. Nearest to the guest are 2 O at 1.77 to 1.80 Å, 1 Be at 1.82 Å and 2 Be at 2.08 to 2.13 Å."}, "D": {"r2SCAN_energy_eV": 0.23, "is": "Co between the sites. Nearest to the guest are 3 O at 1.77 to 1.93 Å and 4 Be at 1.95 to 2.19 Å."}, "E": {"r2SCAN_energy_eV": 0.26, "is": "Co on a site of Be, with a displaced Be atom 1.9 Å from it. Nearest to the guest are 1 Be at 1.88 Å and 4 O at 1.90 to 2.09 Å."}}, "hops": [{"hop": 1, "between": ["A", "A"], "largest_moves": "Co by 1.8 Å", "r2SCAN_energies_along_it_eV": [0.0, 0.19, 0.4, 0.35, 0.27, 0.17, 0.0], "is_the_highest": true, "its_moments_or_occupations_change_on_the_way": true}, {"hop": 2, "between": ["A", "A"], "largest_moves": "Co by 0.9 Å and O by 0.8 Å", "r2SCAN_energies_along_it_eV": [0.0, 0.25, 0.17, 0.14, 0.0]}], "a_sequence_of_hops_that_repeats": [1, 2], "at_the_highest_saddle": "Nearest to the guest are 2 O at 1.80 to 1.83 Å, 2 Be at 1.86 to 1.88 Å, 1 O at 2.08 Å and 1 Be at 2.13 Å."}, "r2SCAN_as_relaxed_by_sites_in_the_supercell_eV": {"144": 0.4, "432": 0.4, "144, for the larger cell's form and saddle": 0.4}, "structures": {"about": "The cells are the host's r²SCAN ones. The atoms are those within 4.5 Å of the guest, in Å from it, as r²SCAN relaxed them. The saddle needn't lie beside the lowest form.", "space_group": "P6_3mc (186)", "conventional_cell_ang": [[2.69, 0.0, 0.0], [-1.345, 2.33, 0.0], [0.0, 0.0, 4.37]], "supercell_ang": [[0.0, 13.979, 0.0], [-12.106, 6.99, 0.0], [0.0, 0.0, 17.479]], "lowest_form": ["Co 0.00 0.00 0.00", "O 1.81 0.08 0.13", "O -1.81 0.08 0.13", "Be 0.00 1.44 1.12", "Be 1.51 0.22 -1.46", "Be -1.51 0.22 -1.46", "O 0.00 -2.10 0.27", "Be 1.49 -1.34 0.83", "Be -1.50 -1.34 0.83", "O 0.00 1.07 -1.91", "Be 0.00 -2.08 -1.41", "O 1.37 -1.33 -1.97", "O -1.37 -1.33 -1.97", "O 0.00 2.77 0.33", "O 0.00 1.16 2.63", "Be 0.00 2.61 -1.36", "O 1.36 -1.27 2.47", "O -1.37 -1.27 2.47", "Be 2.82 1.04 0.80", "Be -2.82 1.04 0.80", "Be 1.37 0.29 3.01", "Be -1.37 0.29 3.01", "O 2.76 -2.15 0.27", "O -2.77 -2.15 0.27", "O 2.76 1.07 -1.97", "O -2.76 1.07 -1.97", "Be 0.00 -2.05 2.98", "Be 2.71 -2.09 -1.38", "Be -2.72 -2.09 -1.38", "Be 0.00 1.05 -3.56", "Be 0.00 -3.63 0.81", "O 2.70 2.61 0.28", "O -2.70 2.61 0.28", "O 2.71 1.06 2.46", "O -2.71 1.06 2.46", "Be 1.39 3.45 0.83", "Be -1.39 3.45 0.83", "Be 2.70 2.61 -1.38", "Be -2.70 2.61 -1.38", "Be 1.35 -1.30 -3.60", "Be -1.35 -1.30 -3.60", "O 1.35 3.38 -1.90", "O -1.35 3.38 -1.90", "O 0.00 -3.63 -1.92", "Be 0.00 2.70 3.10", "O 4.17 0.27 0.27", "O -4.17 0.27 0.27", "Be 4.08 0.27 -1.38", "Be -4.08 0.27 -1.38", "O 1.35 0.27 -4.10", "O -1.35 0.27 -4.10", "Be 4.08 -1.29 0.80", "Be -4.08 -1.29 0.80", "O 0.00 -3.61 2.46", "O 1.36 3.41 2.49", "O -1.36 3.41 2.49"], "highest_saddle": ["Co 0.00 0.00 0.00", "O 1.23 1.05 0.79", "O -0.98 -0.27 -1.52", "Be 1.23 1.12 -0.82", "Be -0.99 -0.24 1.58", "O -0.75 -1.74 0.86", "Be -0.74 -1.76 -0.94", "O -2.10 0.71 0.84", "Be -2.09 0.70 -0.89", "Be 2.21 0.01 1.39", "O 2.21 0.00 -1.42", "O 2.04 -1.56 0.81", "Be 2.04 -1.56 -0.85", "Be 0.68 -2.37 1.36", "O 0.69 -2.40 -1.40", "Be 0.81 2.41 1.38", "O 0.82 2.47 -1.43", "Be -0.69 -0.08 -3.06", "O -0.68 -0.06 3.08", "Be -0.61 3.05 -0.84", "O -0.61 3.06 0.82", "Be -1.97 2.28 1.35", "O -1.97 2.27 -1.38", "Be -2.07 -2.46 1.37", "O -2.07 -2.49 -1.39", "O 2.08 -0.04 3.02", "Be 0.72 0.74 3.52", "O 0.70 0.74 -3.53", "Be -3.42 -0.06 1.35", "Be 2.08 -0.03 -3.04", "O -3.43 -0.06 -1.38", "Be 3.54 0.75 -0.83", "O 3.57 0.75 0.82", "O -3.37 -1.62 0.82", "Be -3.37 -1.62 -0.85", "O 0.72 2.31 3.02", "O 0.70 -2.37 3.01", "Be 0.73 2.32 -3.05", "Be 0.70 -2.38 -3.05", "Be 2.14 3.21 -0.83", "O 2.15 3.21 0.82", "Be -0.65 -1.63 3.58", "O -0.65 -1.64 -3.60", "O 0.71 -3.92 0.81", "Be 0.71 -3.94 -0.84", "O -2.01 0.74 -3.59", "Be -2.02 0.75 3.59", "O -1.98 2.28 3.01", "Be -1.98 2.28 -3.04", "Be 3.40 -2.36 1.34", "O -2.01 -2.39 3.03", "O 3.40 -2.36 -1.37", "O 3.44 2.32 -1.37", "Be 3.45 2.32 1.34", "Be -2.01 -2.40 -3.05", "Be 2.06 -1.59 3.54", "O 2.05 -1.59 -3.56"]}, "warnings_in_any_run_including_those_set_aside": {"cutoff_below_recommended": "The cutoff of 420 eV is below the recommended 500 eV.", "changed_orbitals": "An atom's p, d or f electrons moved to other orbitals or atoms between two SCF runs.", "changed_spin": "The magnetic moment of an atom or the cell changed by 0.4 Bohr magnetons between two SCF runs.", "barrier_in_doubt": "The path is highest at an end point, so it has no barrier, to the accuracy of force_tolerance.", "neb_electronic_states": "The barrier may be based on energies from two different electronic states.", "neb_end_point": "The last end point is at least 0.043 eV higher than another geometry on the same side of the energy maximum, so the barrier from this end point is underestimated."}, "run_times": ["a first look at one charge, with several r²SCAN relaxations side by side, in our DFT code (145 atoms): 396 s on 16 vCPUs (Intel Xeon).", "a stretch of the search, which is many r²SCAN relaxations and elastic bands, in our DFT code, 8 runs (145 to 433 atoms): 763 to 7,284 s each on 16 vCPUs (AMD EPYC).", "r²SCAN single point, in our DFT code, 2 runs (145 atoms): 16 to 25 s each on 16 vCPUs (AMD EPYC).", "r²SCAN single point, at the higher cutoff and on the finer mesh, in our DFT code, 6 runs (433 atoms): 149 to 294 s each on 16 vCPUs (AMD EPYC, Intel Xeon).", "relaxations in r²SCAN and then in HSE06, in our DFT code, 2 runs (145 atoms): 258 to 328 s each on 16 vCPUs (AMD EPYC).", "elastic bands in r²SCAN and then in HSE06, with their ends' relaxations, in our DFT code, 4 runs (145 atoms): 1,109 to 2,200 s each on 16 vCPUs (AMD EPYC).", "HSE06 single point, in our DFT code (145 atoms): 104 s on 16 vCPUs (AMD EPYC)."]}